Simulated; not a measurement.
{"formula": "Mn5SiB2", "space_group": "I4/mcm", "property": "core-level shift in X-ray photoemission", "of": {"line": "Mn 2p", "reference": "ferromagnetic MnP, in space group 62"}, "method": {"name": "r²SCAN without spin–orbit coupling, with a core electron lifted to the Fermi level on one atom in a supercell of 64 atoms, and the valence electrons relaxed (ΔSCF). Our own script subtracts the reference crystal's result", "program": "VASP 6.6.1", "known_error": "Our only tests on magnets were ten lines of Fe, Co, Ni, NiO, Co₃Sn₂S₂, CuBi₂O₄ and VN (to which r²SCAN gives moments), of which divalent Cu's lay 1.5 eV below the measured one, and the others from 0.7 below to 0.4 above, while in ionic oxides without moments most lines were about 1 eV too high."}, "notes": ["The sites of Mn are numbered as the structure lists them, and a value without a site is the mean over its atoms.", "A positive shift is a higher binding energy than the reference's. The initial-state part is from the level's depth in the ground state, and the screening part is positive where the hole is screened less well than in the reference. Satellites, vibrations and surfaces are left out.", "The level's depth is from the crystal's own cell, and the screening part from two runs of the supercell with the same settings, with the hole and without. There the hole's atom is a species of its own, and the others may have softer PAW files.", "The reference was calculated at its measured structure.", "The remaining notes are on the crystal's structure and ground state.", "r²SCAN can give a metal moments that are too large, or that the real one lacks, and can choose the wrong order."], "values": {"binding_energy_from_the_fermi_level_eV": 638.41, "binding_energy_shift_eV": -0.29, "initial_state_part_eV": -0.36, "screening_part_eV": 0.07, "binding_energy_from_the_fermi_level_by_site_eV": {"Mn1": 638.11, "Mn2": 638.49}, "binding_energy_shift_by_site_eV": {"Mn1": -0.59, "Mn2": -0.21}, "initial_state_part_by_site_eV": {"Mn1": -0.05, "Mn2": -0.44}, "screening_part_by_site_eV": {"Mn1": -0.54, "Mn2": 0.23}, "counted_from": "the Fermi level", "reference_counted_from": "the Fermi level"}, "structure": {"cell": {"a": 5.584, "c": 10.397}, "sites": [["Mn", "4c", 0, 0, 0], ["Mn", "16l", 0.1698, 0.6698, 0.1364], ["Si", "4a", 0, 0, 0.25], ["B", "8h", 0.3816, 0.8816, 0]], "relaxed_in": "r²SCAN", "starting_structure": "a calculated one from the Materials Project"}, "ground_state": {"method": "r²SCAN", "program": "our DFT code", "energy_above_hull_meV_per_atom": 28, "magnetic_order": "ferromagnetic"}, "notes_on_the_results": {"notes": ["The spins were started in the crystal's ferromagnetic order. The calculated moment on Mn, if it is real, would split the line into a multiplet. That is left out, since the level is averaged over both spins, so a spectrum's tallest peak may lie elsewhere. The hole changes its atom's valence moment from 0.3 to 2.2 μB at Mn1. A real line then has satellites, and this is the energy of its best screened part. With the hole, the moments of other atoms changed markedly, which they may have no time to do in photoemission, so the energy may be too low.", "In the reference, the hole changes its atom's moment from 1.9 to 0.3 μB, which is part of the screening there."]}, "run_times": {"this_property": ["VASP, r²SCAN ground state with its core levels, 2 runs (spin-polarised): 4.5 min (8 atoms, 896 k-points) and 9.8 min (16 atoms, 600 k-points) on 16 vCPUs (Intel Xeon).", "VASP, r²SCAN ΔSCF core-level binding energy from a ground state and a core-hole run, 3 runs (spin-polarised): from 35 min to 42 min (both of those: 64 atoms, 36 k-points) on 16 vCPUs, summing to 1.9 h.", "Together these used 35 vCPU-hours.", "Its runs, timed or not, include those on its reference."]}}